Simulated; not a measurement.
{"fragment": "Hf(N(CH3)2)(NH2)Cp", "formula": "HfC7H13N2", "abbreviations": {"Cp": "cyclopentadienyl, C5H5"}, "face": "HfN(100)", "about": "Part of a network of reactions for the thermal atomic layer deposition of HfN on itself. The slab was cut from the crystal at rev-vdW-DF2's lattice (a = 4.529 Å), and is 6.9 Å thick, with its lowest 50% of atoms held and Hf and N outermost. In rev-vdW-DF2 it had the lowest surface energy of 6 endings with the film's own formula, of 6 low-index faces that aren't polar, each in its smallest cell. In rev-vdW-DF2's tests of this slab with Cl, CO and an adatom, a finer k-mesh than the energies' moved an energy of adsorption by up to 0.02 eV (1.1%), a wider cell (where the site was the same) by 0.01 eV (0.6%), and more held layers by 0.07 eV (3.0%), where the percentages are of those energies' mean size. Its low work function can bring the program's warning of density in the vacuum, but 7.5 Å more vacuum moved the energies of NH₃, NH₂ and Br by at most 0.001 eV (0.1% of their binding). Vibrations are taken on a rigid slab, so by the reduced mass the stretch of a bond to one of its N, other than H's, can be a quarter or more too low.", "method": "Plane-wave PAW DFT. rev-vdW-DF2 made the structures and vibrations, from starts that learned potentials proposed, and r²SCAN+rVV10, optB88-vdW and RPBE are single points on those structures. optB88-vdW is close kin to rev-vdW-DF2, so their agreement shows little, and RPBE has no dispersion, so it binds large fragments too weakly. A star marks what is adsorbed. Each fragment is alone in its cell on a clean face, where a film that grows is crowded and rough. Energies are electronic, with no zero-point energy unless they say so. The slab is Hf60N60, with its lowest 60 atoms held, in a cell of 1.54 nm² by 25 Å, with a dipole correction. Its k-mesh is 2×2 shifted for structures and 3×3 shifted for energies, which are extrapolated from a Gaussian smearing of 0.2 eV. Each energy had a search for lower electronic states. rev-vdW-DF2's also tested for a magnet, and the other methods have spin only where it found one. Free molecules and solids were relaxed in rev-vdW-DF2 too, in cells and meshes of their own, and each method has one cutoff for them and the slab. Atoms count as bonded within 1.22 times the sum of their covalent radii plus 0.1 Å, and hollows of different stacking aren't told apart. Wavenumbers are with the slab held still, so by the reduced mass the stretch of a bond to one of its atoms is too low, by up to about half where that atom is much the lighter.", "search": "The learned potential PET-MAD relaxed 112 starts, which were made by docking it at random sites. It then tried 96 changes to the lowest. Another learned potential relaxed 144 more starts. DFT relaxed 3 of the proposed structures.", "known_errors": ["Against 9 binding energies of H, O and small molecules on Ru, Rh and Ir, derived from measurements, the mean absolute error was 0.33 eV (29% of the mean size) in rev-vdW-DF2, 0.49 (43%) in r²SCAN+rVV10, 0.33 (29%) in optB88-vdW and 0.29 (25%) in RPBE. In rev-vdW-DF2, all of them were too strong. RPBE's error is mostly that of NH₃ and two alkanes, which it binds too weakly or not at all. In rev-vdW-DF2, 7 differences between them of over 0.2 eV (0.61 on average) were 25% off, and 100% had the right sign. So rev-vdW-DF2 missed our pass mark (0.2 eV and 25%, with differences under 50% off and 85% right in sign). Trends between faces are barely tested. No measured case had a halogen, a precursor or a large ligand, or was on Mo or a compound.", "In all 26 whole reactions that were checked against tabulated enthalpies (of metal halides, carbonyls and RuO₄), all four methods put the way from the gaseous precursor to the film too far uphill, by a mean 1.6 to 1.9 eV a molecule (47% to 57% of the mean size). Their spread doesn't show this error, and how it's shared among the steps is unknown.", "A random 75 early fragments were searched again, about three times as hard and from another seed. In rev-vdW-DF2 that found a state over 0.1 eV lower (3% of a mean formation energy) in 6 of them, by at most 0.8 eV. The larger ones among them had had about 50 to 65 starts on PET-MAD, where later ones have 112."], "first_starts_that_became_something_else_on_PET-MAD": {"HfH(cyclo[CCHCHCHCH])(N(CH3)2)(NH2)*": 3}, "formation_energy_eV": {"reaction": "Hf(solid) + 7 CH4(g) + 2 NH3(g) → Hf(N(CH3)2)(NH2)(Cp)* + 10.5 H2(g)", "rev-vdW-DF2": 3.01, "r²SCAN+rVV10": 3.38, "optB88-vdW": 2.62, "RPBE": 6.18, "range": "3.56 eV, 94% of their mean size (0.76 eV without RPBE)", "signs": "agree"}, "in_rev-vdW-DF2": {"bonded": "Hf to 4 Hf and 1 N; N to 1 Hf (×2)", "bonds_to_the_slab_Å": {"Hf1–N(s)": [2.24], "Hf1–Hf(s)": [3.18, 3.19, 3.2, 3.23], "N6–Hf(s)": [2.28], "N21–Hf(s)": [2.23]}, "own_bonds_Å": {"Hf1–N6": 2.29, "C2–N6": 1.47, "N6–C7": 1.47, "Hf1–C11": 2.48, "Hf1–C13": 2.49, "C11–C13": 1.43, "Hf1–C15": 2.51, "C13–C15": 1.42, "Hf1–C17": 2.52, "C15–C17": 1.42, "Hf1–C19": 2.49, "C11–C19": 1.43, "C17–C19": 1.42, "Hf1–N21": 2.23}, "bader_charge_e": -0.38, "bader_charges_e": {"Hf1": 1.66, "C2": 0.3, "N6": -1.21, "C7": 0.3, "C11": -0.21, "C13": -0.18, "C15": -0.15, "C17": -0.16, "C19": -0.15, "N21": -1.31}, "work_function_eV": {"clean": 2.87, "with_it": 2.72}, "d_band_centre_of_the_bonded_atoms_when_clean_eV": 1.44, "largest_move_of_a_slab_atom_Å": 0.16, "wavenumbers_cm-1": "40 47 64 72 81 106 127 137 175 192 232 253 264 275 290 310 326 387 415 444 479 502 591 595 616 669 730 756 758 812 826 847 860 901 984 988 1019 1038 1046 1068 1091 1100 1116 1197 1235 1336 1354 1366 1393 1407 1410 1418 1432 1439 1450 1499 2796 2834 2871 2882 2994 3006 3096 3109 3121 3135 3146 3339 3405", "structure_Å": "Hf1 0.00 0.00 2.21; C2 -3.07 0.49 2.90; H3 -2.97 0.45 4.01; H4 -3.13 -0.53 2.51; H5 -4.03 1.02 2.69; N6 -1.94 1.21 2.30; C7 -1.87 2.53 2.94; H8 -1.11 3.17 2.47; H9 -2.85 3.05 2.85; H10 -1.66 2.45 4.03; C11 1.48 -1.68 3.29; H12 2.39 -2.07 2.85; C13 0.18 -2.27 3.22; H14 -0.08 -3.17 2.66; C15 -0.69 -1.54 4.07; H16 -1.74 -1.75 4.23; C17 0.06 -0.49 4.68; H18 -0.32 0.24 5.39; C19 1.39 -0.58 4.20; H20 2.21 0.08 4.48; N21 1.21 1.88 2.23; H22 2.16 1.72 2.59; H23 0.82 2.64 2.81; Hf(s) -1.18 -1.89 -0.06; Hf(s) 1.18 2.05 0.01; Hf(s) 1.97 -1.10 -0.06; Hf(s) -1.95 1.25 0.02; N(s) 0.00 0.12 -0.02"}, "run_times": ["a search for a fragment's poses with the learned potential PET-MAD (143 atoms): 797 s on 16 vCPUs (Intel Xeon).", "relaxations with a learned potential, and not DFT (143 atoms): 30 s on one shared H100.", "rev-vdW-DF2 relaxation of a slab, 4 runs (120 to 143 atoms): 125 to 2,061 s each on 16 vCPUs (AMD EPYC, Intel Xeon).", "a run of the DFT code that needed more memory, 2 runs (120 to 143 atoms): 239 to 1,107 s each on 16 vCPUs (AMD EPYC, Intel Xeon).", "rev-vdW-DF2 single point on a slab, with a search for lower electronic states, 2 runs (120 to 143 atoms): 519 to 928 s each on 32 vCPUs (AMD EPYC).", "r²SCAN+rVV10 single point on a slab, with a search for lower electronic states, 2 runs (120 to 143 atoms): 899 to 2,042 s each on 16 vCPUs (Intel Xeon).", "optB88-vdW single point on a slab, with a search for lower electronic states, 2 runs (120 to 143 atoms): 219 to 304 s each on 16 vCPUs (AMD EPYC, Intel Xeon).", "RPBE single point on a slab, with a search for lower electronic states, 2 runs (120 to 143 atoms): 162 to 221 s each on 16 vCPUs (AMD EPYC).", "rev-vdW-DF2 single point on a slab, with a search for lower electronic states (120 atoms): 70 s on 16 vCPUs (AMD EPYC).", "rev-vdW-DF2 force constants of an adsorbate by finite differences in the DFT code, 4 runs (143 atoms): 1,615 to 1,776 s each on 16 vCPUs (AMD EPYC)."]}